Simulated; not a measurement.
{"material": "amorphous SiO₂/largely crystalline HfO₂ with an oxide layer of 75% Nb and 25% Sn", "family": "dipole layers between amorphous silica and largely crystalline hafnia", "design": {"dopant": "Nb", "codopant": "Sn", "share": 25}, "added_cations_1e14_per_cm2": {"Nb": 5.44, "Sn": 1.81}, "method": "Learned potentials made this structure. NEP89 quenched the two films, and PET-MAD relaxed them, and then, with every mass set to 25 u, melted the middle of the stack at 5000 K, held it at 3200 K for 4.5 ps, cooled it to 1400 K in 9 ps and then to 100 K, and relaxed it. r²SCAN at 500 eV (PAW, Γ point, dipole correction) then relaxed it for up to 12 steps, towards 0.12 eV/Å. Atoms tagged 0 stayed where the potentials put them, and those tagged 2 moved as one body. The undoped stacks' and crystalline oxides' values were calculated beforehand in the DFT code, with the same PAW files. A threshold shift is the vacuum step of a blank, which is the same stack with a layer of HfO₂, less this stack's.", "check_against_measurements": "This method missed its check: for six elements, differences between mean shifts were 0.32 V off, where 0.25 was allowed and predicting no change gives 0.44. That supports a large change's direction, and not its size. The other quantities are unchecked. No measured shift was compared for Nb. No measured shift was compared for Sn.", "limits": "There is no silicon channel, gate metal or fixed charge, and the layer was put at the interface by hand. The potentials have no explicit long-range electrostatics. PET-MAD's energies favour large dipoles more than r²SCAN's do, so it probably exaggerates differences between layers. The slab's free faces can set its gap. The melt's height is fixed by an assumed volume for each oxide, which the added thickness mostly repeats.", "note": "This is one small glass. Its step scatters from glass to glass by 0.6 to 1.2 V, depending on the layer, so only the mean of many is a prediction. A state's shares are as the DFT code divides it among the atoms, and another division would give other shares.", "zero_of_the_shifts": "The blank only adds HfO₂ to HfO₂, which should shift nothing, yet its vacuum step lies 0.26 ± 0.05 V from that of the stack with no layer, for an unknown cause. So the zero of these shifts is unsure by about that much, and those from the blank were mostly more negative than the measured ones. This layer's mean shift is negative from the blank and positive from the stack with no layer, so the calculation doesn't show which way it moves a threshold.", "threshold_shift_of_all_cells_V": {"mean": -0.261, "standard_error": 0.077, "cells": 123, "mean_from_the_stack_with_no_layer": 0.012}, "r2SCAN": {"vacuum_step_hafnia_less_silica_eV": -1.4, "slab_gap_eV": 2.779, "highest_filled_state_shares": {"O": 0.95, "Si": 0.0, "Hf": 0.05, "Nb": 0.0, "Sn": 0.0}, "lowest_empty_state_shares": {"O": 0.31, "Si": 0.01, "Hf": 0.02, "Nb": 0.63, "Sn": 0.03}, "threshold_shift_V": 0.853, "largest_force_left_eV_per_angstrom": 0.495, "dopants": {"Nb": {"effective_coordination_number": 4.77, "oxygen_bond_angstrom": 1.932, "share_of_its_oxygens_on_Si": 0.31, "share_of_its_oxygens_on_Hf": 0.5}, "Sn": {"effective_coordination_number": 4.99, "oxygen_bond_angstrom": 2.031, "share_of_its_oxygens_on_Si": 0.55, "share_of_its_oxygens_on_Hf": 0.09}}, "Si_O_Si_bridges": 40, "oxygens_on_one_Si": 16, "O_O_bonds": 0}, "structure_from_the_learned_potentials": {"cell_angstrom": [10.5, 10.5, 30.0], "elements": "O O Si Si O O O O O Si O O O Si Si Si O O Si O Si O O Si O Si O Si O O O O O O O Si Si O Si O Si Si Si O O O Si Si O Si O O O O Si O O Si O O O O O O Si O O O O O Si O Hf O O O O Hf Hf Hf O O O O O Hf O Hf O Hf O O O O Hf Hf O O Hf O O O Hf Hf Hf O O O O Hf O O Hf O O Hf Hf O O O O O O O O Hf O Hf O O O O Hf O O O Hf Hf O Hf O O Hf O O O Nb O O O Sn Nb O O O Nb Nb O Nb Sn O O O Nb O O O O O O O", "tags": "010111000101001111101011001110110110000000100001010000011011101101010011221212221111212121112222121211121222112221121122122111121112122122211212111111111111111111111111111", "positions_angstrom": [[4.548, 9.423, 6.491], [9.804, 7.309, 15.004], [1.286, 8.733, 9.1], [0.726, 2.596, 9.927], [0.415, 10.225, 15.693], [3.586, 1.103, 10.741], [8.358, 1.677, 8.661], [8.595, 7.397, 7.954], [8.01, 4.345, 7.766], [4.456, 7.469, 10.151], [7.079, 8.586, 6.001], [0.584, 1.644, 11.204], [4.397, 6.359, 8.878], [4.321, 5.8, 7.381], [4.843, 0.031, 10.708], [1.036, 0.752, 14.556], [8.911, 8.792, 10.038], [7.227, 7.013, 13.621], [0.149, 6.123, 14.13], [0.946, 1.65, 8.643], [9.345, 7.374, 9.376], [2.76, 8.645, 8.412], [6.047, 0.957, 9.996], [5.123, 4.239, 12.068], [8.089, 6.135, 5.775], [7.242, 4.876, 6.422], [7.308, 9.451, 12.089], [3.565, 2.566, 10.038], [4.825, 10.094, 12.266], [6.336, 0.711, 5.519], [4.682, 9.096, 9.881], [3.084, 7.203, 11.075], [6.229, 2.314, 7.558], [5.39, 1.816, 15.484], [5.674, 7.168, 11.212], [0.662, 1.818, 7.032], [0.393, 9.435, 6.425], [3.767, 2.085, 8.493], [6.037, 2.273, 5.961], [2.039, 2.406, 6.456], [8.977, 3.139, 8.23], [6.831, 1.205, 8.559], [0.777, 0.112, 11.682], [0.237, 0.528, 6.126], [6.647, 10.227, 7.938], [4.456, 2.57, 5.82], [3.451, 2.866, 7.075], [8.768, 9.065, 11.634], [1.895, 8.942, 5.983], [3.007, 6.586, 12.593], [9.952, 2.892, 6.947], [6.951, 3.549, 5.449], [3.434, 4.455, 7.358], [9.718, 8.455, 5.832], [8.378, 7.651, 6.367], [4.673, 3.596, 10.642], [2.141, 3.368, 10.167], [3.227, 8.516, 6.838], [9.771, 10.214, 12.087], [0.533, 5.135, 15.359], [1.549, 0.094, 13.135], [3.613, 6.975, 6.511], [0.948, 4.112, 18.125], [6.66, 4.843, 12.005], [6.135, 9.835, 6.44], [9.936, 3.526, 9.533], [0.512, 7.299, 9.276], [8.71, 6.15, 10.292], [0.296, 9.447, 8.038], [5.799, 5.492, 6.815], [6.034, 2.964, 14.55], [1.34, 9.602, 10.506], [1.484, 0.056, 23.021], [5.318, 8.81, 22.542], [8.648, 8.314, 19.719], [0.115, 0.059, 24.494], [1.107, 7.31, 20.747], [9.321, 1.805, 24.121], [1.483, 7.056, 23.02], [9.321, 8.804, 24.124], [8.374, 0.997, 17.299], [1.261, 0.027, 20.906], [4.039, 0.074, 20.613], [0.847, 6.732, 17.672], [5.364, 7.058, 24.5], [0.234, 8.496, 16.675], [8.175, 0.055, 24.55], [4.963, 5.283, 20.485], [2.596, 1.806, 22.738], [7.429, 7.04, 18.64], [4.021, 3.356, 20.44], [3.808, 9.943, 16.422], [0.116, 7.058, 24.495], [8.175, 3.556, 24.548], [4.068, 8.804, 24.125], [6.732, 7.056, 23.026], [5.256, 3.023, 13.138], [0.068, 5.311, 22.537], [2.522, 10.485, 19.288], [7.844, 1.806, 22.738], [6.256, 8.827, 18.713], [9.304, 0.238, 20.154], [3.772, 1.47, 16.428], [1.483, 3.556, 23.021], [5.048, 8.692, 20.426], [8.175, 7.055, 24.551], [5.364, 0.057, 24.499], [7.844, 5.307, 22.737], [3.185, 5.281, 19.102], [5.348, 1.829, 20.454], [7.846, 8.805, 22.738], [5.364, 3.557, 24.5], [4.068, 5.305, 24.126], [3.725, 1.52, 18.507], [8.086, 9.799, 14.934], [4.068, 1.804, 24.127], [7.662, 10.244, 19.093], [7.588, 2.582, 14.479], [0.069, 8.81, 22.538], [5.318, 5.31, 22.543], [6.458, 7.002, 20.742], [0.115, 3.557, 24.493], [2.923, 3.556, 24.548], [6.655, 1.531, 18.926], [5.763, 8.603, 14.895], [0.015, 1.911, 20.425], [3.772, 3.652, 17.081], [6.733, 0.055, 23.027], [6.518, 3.773, 17.568], [1.378, 3.36, 20.811], [9.036, 2.995, 19.607], [2.923, 0.055, 24.549], [2.318, 7.058, 19.224], [0.068, 1.81, 22.536], [2.597, 8.806, 22.734], [3.459, 8.694, 18.935], [9.32, 5.305, 24.123], [6.732, 3.556, 23.026], [5.317, 1.811, 22.542], [2.54, 3.304, 19.088], [1.484, 6.429, 13.203], [2.922, 7.055, 24.548], [10.356, 8.925, 20.451], [2.596, 5.306, 22.736], [1.252, 1.597, 18.859], [3.919, 5.231, 12.599], [5.092, 4.973, 16.926], [9.195, 3.419, 16.706], [8.724, 8.438, 17.105], [0.892, 9.153, 18.622], [8.684, 1.159, 15.284], [8.022, 2.841, 18.069], [6.58, 10.412, 20.854], [6.399, 3.582, 20.912], [10.259, 1.722, 14.3], [10.319, 5.052, 17.152], [8.197, 6.019, 12.138], [5.716, 4.462, 15.221], [7.671, 8.003, 15.347], [5.763, 8.449, 12.807], [3.874, 7.033, 20.752], [5.74, 5.785, 18.658], [3.824, 7.656, 13.586], [3.802, 8.244, 15.575], [8.842, 5.636, 18.228], [2.254, 1.571, 15.241], [6.894, 6.821, 16.587], [9.552, 5.283, 13.195], [9.243, 7.656, 12.29], [4.155, 6.692, 16.562], [1.989, 8.075, 15.602]]}, "structure_after_r2SCAN": {"cell_angstrom": [10.5, 10.5, 30.0], "elements": "O O Si Si O O O O O Si O O O Si Si Si O O Si O Si O O Si O Si O Si O O O O O O O Si Si O Si O Si Si Si O O O Si Si O Si O O O O Si O O Si O O O O O O Si O O O O O Si O Hf O O O O Hf Hf Hf O O O O O Hf O Hf O Hf O O O O Hf Hf O O Hf O O O Hf Hf Hf O O O O Hf O O Hf O O Hf Hf O O O O O O O O Hf O Hf O O O O Hf O O O Hf Hf O Hf O O Hf O O O Nb O O O Sn Nb O O O Nb Nb O Nb Sn O O O Nb O O O O O O O", "tags": "010111000101001111101011001110110110000000100001010000011011101101010011221212221111212121112222121211121222112221121122122111121112122122211212111111111111111111111111111", "positions_angstrom": [[4.548, 9.423, 6.491], [10.246, 6.789, 14.721], [1.286, 8.733, 9.1], [0.721, 2.544, 9.958], [1.198, 9.474, 15.364], [3.653, 1.018, 10.754], [8.358, 1.677, 8.661], [8.595, 7.397, 7.954], [8.01, 4.345, 7.766], [4.597, 7.39, 10.17], [7.079, 8.586, 6.001], [0.536, 1.54, 11.198], [4.397, 6.359, 8.878], [4.321, 5.8, 7.381], [4.916, -0.049, 10.731], [1.642, 0.227, 14.421], [8.948, 8.77, 10.084], [7.471, 6.671, 13.478], [0.471, 5.561, 13.856], [0.946, 1.65, 8.643], [9.366, 7.382, 9.35], [2.76, 8.645, 8.412], [6.095, 0.904, 10.012], [5.417, 3.962, 11.919], [8.089, 6.135, 5.775], [7.242, 4.876, 6.422], [7.498, 9.321, 12.255], [3.587, 2.48, 10.047], [4.991, 9.962, 12.276], [6.336, 0.711, 5.519], [4.727, 9.018, 9.9], [3.329, 7.006, 11.172], [6.229, 2.314, 7.558], [6.098, 1.094, 14.934], [5.896, 7.1, 11.141], [0.662, 1.818, 7.032], [0.393, 9.435, 6.425], [3.767, 2.085, 8.493], [6.037, 2.273, 5.961], [2.039, 2.406, 6.456], [8.977, 3.139, 8.23], [6.831, 1.205, 8.559], [0.884, 0.025, 11.65], [0.237, 0.528, 6.126], [6.647, 10.227, 7.938], [4.456, 2.57, 5.82], [3.451, 2.866, 7.075], [8.924, 8.928, 11.703], [1.895, 8.942, 5.983], [3.386, 6.286, 12.631], [9.952, 2.892, 6.947], [6.951, 3.549, 5.449], [3.434, 4.455, 7.358], [9.718, 8.455, 5.832], [8.378, 7.651, 6.367], [4.759, 3.499, 10.516], [2.16, 3.261, 10.259], [3.227, 8.516, 6.838], [9.961, 10.021, 12.226], [0.71, 4.419, 14.972], [1.919, -0.16, 12.871], [3.613, 6.975, 6.511], [1.462, 3.148, 17.542], [6.912, 4.607, 11.763], [6.135, 9.835, 6.44], [9.942, 3.492, 9.551], [0.512, 7.299, 9.276], [8.778, 6.074, 10.143], [0.296, 9.447, 8.038], [5.799, 5.492, 6.815], [6.664, 2.312, 14.02], [1.4, 9.574, 10.451], [2.155, -0.902, 22.465], [5.99, 7.852, 21.986], [9.333, 7.288, 19.337], [0.787, -0.898, 23.938], [1.793, 6.357, 20.216], [9.992, 0.848, 23.566], [2.154, 6.098, 22.464], [9.992, 7.846, 23.568], [9.016, 0.341, 17.061], [1.959, -0.917, 20.338], [4.649, -0.923, 19.941], [1.04, 5.83, 17.348], [6.035, 6.101, 23.944], [0.75, 7.812, 16.299], [8.847, -0.902, 23.994], [5.502, 4.42, 19.973], [3.267, 0.848, 22.182], [8.056, 6.092, 18.345], [4.594, 2.564, 20.05], [4.141, 9.452, 16.44], [0.788, 6.101, 23.939], [8.847, 2.598, 23.992], [4.739, 7.846, 23.569], [7.404, 6.098, 22.47], [5.684, 2.596, 12.77], [0.74, 4.354, 21.981], [3.244, 9.597, 18.534], [8.515, 0.848, 22.182], [6.91, 7.9, 18.232], [9.972, -0.751, 19.618], [4.534, 0.894, 16.04], [2.154, 2.598, 22.465], [5.723, 7.813, 19.891], [8.846, 6.097, 23.995], [6.035, -0.9, 23.943], [8.516, 4.349, 22.181], [3.751, 4.408, 18.506], [5.874, 0.946, 19.904], [8.518, 7.847, 22.182], [6.036, 2.6, 23.944], [4.739, 4.347, 23.57], [4.454, 0.88, 18.161], [8.65, 9.37, 14.747], [4.74, 0.847, 23.571], [8.382, 9.326, 18.503], [8.191, 1.9, 13.756], [0.74, 7.852, 21.982], [5.989, 4.353, 21.987], [7.081, 6.064, 20.272], [0.787, 2.599, 23.937], [3.594, 2.599, 23.992], [7.241, 0.57, 18.482], [6.192, 8.262, 14.941], [0.706, 0.875, 19.893], [4.22, 2.914, 16.46], [7.404, -0.903, 22.471], [6.741, 2.732, 17.319], [1.976, 2.426, 20.283], [9.691, 2.016, 19.328], [3.595, -0.902, 23.993], [2.88, 6.171, 18.615], [0.74, 0.853, 21.98], [3.268, 7.848, 22.178], [4.182, 7.653, 18.117], [9.991, 4.348, 23.567], [7.403, 2.598, 22.47], [5.988, 0.853, 21.986], [3.106, 2.471, 18.638], [1.87, 5.99, 13.156], [3.594, 6.098, 23.992], [11.046, 7.978, 19.958], [3.267, 4.348, 22.18], [1.94, 0.675, 18.286], [4.317, 4.943, 12.634], [5.675, 4.094, 16.504], [9.367, 2.604, 16.323], [9.302, 8.092, 16.882], [1.623, 8.208, 18.163], [9.177, 0.804, 15.083], [8.434, 2.106, 17.975], [7.199, 9.451, 20.333], [7.085, 2.631, 20.21], [10.933, 1.282, 14.468], [10.712, 4.14, 16.794], [8.425, 5.781, 11.968], [6.534, 3.745, 14.872], [8.139, 7.592, 15.11], [5.932, 8.296, 12.797], [4.464, 6.185, 20.146], [6.324, 4.951, 18.187], [4.206, 7.348, 13.642], [4.411, 7.598, 15.788], [9.184, 4.409, 18.027], [2.979, 0.937, 14.954], [7.742, 6.183, 16.269], [9.885, 4.933, 12.797], [9.4, 7.458, 12.193], [4.946, 5.868, 16.157], [2.651, 7.196, 15.742]]}, "run_times": ["melt and quench of 2 cells with the learned potential PET-MAD, 64 runs (171 atoms): 3,361 to 6,929 s each on 4 vCPUs (AMD EPYC, Intel Xeon).", "r²SCAN relaxation, 128 runs (171 atoms): 155 to 892 s each on 16 vCPUs (AMD EPYC, Intel Xeon).", "HSE06 single point, 4 runs (171 atoms): 633 to 824 s each on 16 vCPUs (AMD EPYC, Intel Xeon)."]}